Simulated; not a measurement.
{"formula": "CsRbSiTeSeS", "space_group": "C2/m", "property": "band gap", "method": {"name": "HSE06, without phonons or spin–orbit coupling, but for the values that name the coupling", "program": "dft", "known_error": "In our tests on 150 semiconductors to which it gave 1 to 4 eV, HSE06 missed the measured gap by 0.3 eV on average, and was up to about 1 eV too narrow in ionic ones."}, "notes": ["HSE06's band edges were sought on its k-mesh, at points where the ground state's bands lie at or near their edges, and where its own levels pointed to a narrower gap. So a place that symmetry doesn't fix is usually taken from those bands, and is only rough.", "The change that spin–orbit coupling makes to the gap is from HSE06 made self-consistent with it.", "In our tests on 16 gaps under 4 eV, HSE06 with the coupling was 0.2 eV narrower than measured on average, and it can be 1 eV narrower in an ionic crystal.", "Coordinates of k are in the reciprocal axes of the conventional cell."], "values": {"band_gap_eV": 2.93, "gap_type": "indirect", "valence_top_at": "zone-boundary point k = (1, 0, 0)", "conduction_bottom_at": "zone-boundary point k = (1, 0, −0.5)", "least_direct_gap_eV": 3.08, "least_direct_gap_at": "near k = (0.58, 0, 0.08)", "band_gap_with_spin_orbit_eV": 2.85, "least_direct_gap_with_spin_orbit_eV": 2.97}, "structure": {"cell": {"a": 14.245, "b": 7.263, "c": 10.451, "beta": 127.37}, "sites": [["Cs", "4i", 0.2294, 0, 0.8413], ["Rb", "4i", 0.4257, 0, 0.642], ["Si", "4i", 0.1109, 0, 0.1705], ["Te", "4i", 0.1033, 0, 0.3991], ["Se", "4i", 0.2903, 0, 0.2334], ["S", "4g", 0, 0.2232, 0]], "relaxed_in": "r²SCAN+rVV10", "starting_structure": "a calculated one from the Open Quantum Materials Database"}, "ground_state": {"method": "r²SCAN+rVV10", "program": "dft", "energy_above_hull_meV_per_atom": 4, "band_gap_eV": 2.38, "band_gap_with_spin_orbit_eV": 2.31, "magnetic_order": "none"}, "run_times": {"this_property": ["HSE06 single point with band energies, 2 runs (12 atoms): 19 s (30 k-points, bands at 6 k-points) and 23 s (12 k-points, bands at 2 k-points) on 16 vCPUs.", "HSE06+SOC single point with band energies (12 atoms, 12 k-points, bands at 2 k-points): 60 s on 16 vCPUs (AMD EPYC).", "Together these used 27 vCPU-minutes."]}}